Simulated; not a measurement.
{"formula": "K3SnIrCl8", "space_group": "Pmn2_1", "property": "Bader charges", "method": {"name": "r²SCAN+rVV10, with Bader's analysis of the density", "program": "our DFT code", "known_error": "In our tests on over 100 crystals, our DFT code's and VASP's mean charges of an element differed by 0.01 e in the median, and by about 0.3 e at most, in perchlorates, where our DFT code's match a calculation with all the electrons."}, "notes": ["Sites are numbered by element in the order of the structure's list, and are given only where an element's atoms differ by 0.05 e or more.", "A Bader charge is not an oxidation state: in a salt it's usually smaller, and in an alloy it also counts how the atoms share the space.", "Our own script averages the atoms' charges, and gives any maximum of the density on a bond between two like atoms of a non-metal or metalloid to those atoms.", "The values leave out spin–orbit coupling.", "The remaining notes are on the crystal's structure and ground state.", "In our tests on compounds of Rh, Ir, Pd, Pt or Au with oxygen or a halogen, the gap in r²SCAN+rVV10 was typically 30 to 50% narrower than HSE06's, which may itself be too wide.", "With spin–orbit coupling a gap in r²SCAN+rVV10 is usually too narrow, so it needn't be nearer the real one than the gap without."], "structure": {"cell": {"a": 9.325, "b": 9.516, "c": 7.742}, "sites": [["K", "2a", 0, 0.1374, 0], ["K", "4b", 0.2401, 0.6247, 0.0766], ["Sn", "2a", 0, 0.9096, 0.4858], ["Ir", "2a", 0, 0.6919, 0.6665], ["Cl", "2a", 0, 0.1528, 0.5735], ["Cl", "2a", 0, 0.4709, 0.8307], ["Cl", "2a", 0, 0.5635, 0.4018], ["Cl", "2a", 0, 0.8158, 0.9288], ["Cl", "4b", 0.1946, 0.9352, 0.2868], ["Cl", "4b", 0.2539, 0.6889, 0.672]], "relaxed_in": "r²SCAN+rVV10", "starting_structure": "a calculated one from the Materials Project"}, "values": {"mean_charges_e": {"K": 0.87, "Sn": 1.61, "Ir": 0.7, "Cl": -0.62}, "charges_of_unlike_sites_e": {"Cl1": -0.64, "Cl2": -0.64, "Cl3": -0.6, "Cl4": -0.58, "Cl5": -0.64, "Cl6": -0.59}, "mean_basin_volumes_Å3": {"K": 20.7, "Sn": 17.9, "Ir": 16.3, "Cl": 30.8}}, "ground_state": {"method": "r²SCAN+rVV10", "program": "our DFT code", "energy_above_hull_meV_per_atom": 45, "magnetic_order": "none"}, "run_times": {"this_property": ["Our DFT code, r²SCAN+rVV10 single point with Bader charges (26 atoms, 54 k-points): 26 s on 16 vCPUs (AMD EPYC)."]}}